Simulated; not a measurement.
{"formula": "Fr2YbAgCl6", "space_group": "Fm-3m", "property": "altermagnetism and spin splitting", "method": {"name": "r²SCAN+rVV10", "program": "dft", "known_error": "Its classing of a given order agreed with a second analysis for all 137 antiferromagnets in our tests, so it is as sure as the calculated order and structure."}, "notes": ["These values belong to the calculated collinear order, which may well not be the real one, and another order would have others.", "In the calculated order, spins are opposed in half of the Yb–Yb pairs at 7.48 Å and in all at 10.58 Å. The real crystal's pattern can be another.", "The values leave out spin–orbit coupling.", "The remaining notes are on the crystal's structure and ground state.", "Nearly all the compounds of Fr from which the hull is built are copies of like elements' compounds, so a missing competing phase is likelier than usual.", "r²SCAN binds trivalent Yb too weakly, by about 0.6 eV for each Yb atom beyond its usual error, and divalent YbCl₂ by 0.4, in our tests against measurement. It also puts Yb's filled 4f levels too high, which narrows the gap of a compound of divalent Yb or closes it.", "Beside the open 4f shell of trivalent Ce, Eu or Yb, the gap in r²SCAN+rVV10 usually opens at the 4f levels, and was 4 to 8 times too narrow in our tests on five oxides.", "r²SCAN+rVV10 can choose the wrong magnetic order, or give one to a crystal that really has none."], "caution": "The crystal's structure or ground state is in some doubt; see the notes after the results.", "values": {"is_altermagnet": false, "largest_spin_moment_within_a_sphere_μB": 0.79}, "structure": {"cell": {"a": 10.584}, "sites": [["Fr", "8c", 0.25, 0.25, 0.25], ["Ag", "4a", 0, 0, 0], ["Yb", "4b", 0.5, 0.5, 0.5], ["Cl", "24e", 0.2546, 0, 0]], "relaxed_in": "r²SCAN+rVV10", "starting_structure": "a guess, made by putting other elements into another crystal's structure, with its cell estimated from like compounds, by learned potentials and a fit to DFT's volumes"}, "ground_state": {"method": "r²SCAN+rVV10", "program": "dft", "energy_above_hull_meV_per_atom": 0, "magnetic_order": "antiferromagnetic"}, "notes_on_the_results": {"notes": ["It isn't an altermagnet, since a translation takes one spin's atoms to the other's, which makes the two spins' bands the same at every k-point. None of the orders that were searched is one.", "The remaining notes are on the crystal's structure and ground state.", "In its magnetic order, a distortion strains the crystal by up to 0.3% and shifts atoms by up to 0.02 Å, which is averaged out in the structure that is given."]}}